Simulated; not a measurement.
{"title": "Oxidant's insertion, on α-cristobalite SiO₂(101) with 4.9 single silanols per nm²: first BH₃ monomer binds at O–H and loses H as H₂; and in this step O₃ enters the grafted atom's bond to H", "sort": "oxidant's insertion", "process": "Steps of this sort occur in a co-reactant's half-cycle of atomic layer deposition. These molecules and this surface are one of many combinations that were calculated for comparison, and need not be a working process.", "equation": "O–BH₂* + O₃ → O–BH(OOOH)*", "notation": "A star marks what is bound to the surface. The atoms before a grafted atom count the surface's hydrogens that its ligands have taken, and it may be bonded to more.", "surface": "α-cristobalite SiO₂(101) with 4.9 single silanols per nm², carrying the product of O–H* + BH₃ → O–BH₂* + H₂. Its B atom is bonded to one O of the face's own", "molecules": ["BH₃, borane", "O₃, ozone"], "series": [{"series": "on α-cristobalite SiO₂(101) with 4.9 single silanols per nm²: first BL₃ binds at O–H and loses L as HL; and in this step O₃ enters the grafted atom's bond to L", "what_changes": "the ligand L", "here": "H"}], "method": {"slab": "The slab was cut from the bulk crystal, with two sheets of tetrahedra. Its lowest layers are held at the bulk's places, and their cut bonds are capped with H. Its top was annealed with the learned potential PET-MAD-S 1.6, and r²SCAN+rVV10 then chose among several forms. The cell has r²SCAN+rVV10's own lattice constants. For this record DFT relaxed all but the 40 held atoms of the slab's 114 (BSi₃₂H₁₇O₆₄), in a periodic cell of 12.86 by 12.86 Å at 99° (1.63 nm²) that is 22.5 Å high.", "dft": "Plane-wave PAW DFT in our DFT code, with a cutoff of 540 eV (around which the plane waves fade out), the Γ point alone, Gaussian smearing of 0.01 eV and a dipole correction. Each gas is one molecule in a box, at the same cutoff. Structures were converged on r²SCAN+rVV10's own forces, to 0.03 eV/Å unless a doubt says otherwise, by our optimiser, in which a learned potential only chooses the next point. Each energy is then a single point with a search for lower electronic states, magnetic ones included. The values in HSE06-D3(BJ), rev-vdW-DF2, RPBE and ωB97M-V are such single points on r²SCAN+rVV10's structures, and not those methods' own minima or saddles. RPBE has no dispersion term, so can put a state that dispersion binds, as it does a large adsorbed molecule, far too high.", "search": "Paths were searched with the potential PET-MAD (PET-MAD-S 1.6, learned from r²SCAN without spin), with D3(BJ) added. From 2 choices of reacting atoms it relaxed 332 poses with the bonds half made, tried to climb from 49 of them to saddles, and drove the bonds from 30 other starts, and found 22 paths, repeats included. A second learned potential made 136 further searches for saddles and relaxed 200 poses of the adsorbed gas. 2 of the lowest paths were then tried in DFT. A path, or another reaction altogether, may exist.", "zero_point_terms": "They are harmonic, from the vibrations of 7 atoms at and around the reacting bonds, with all the others held. Each is for r²SCAN+rVV10's own states, and needn't suit a method whose value is between others."}, "known_errors": ["This sort of step hasn't been checked against measurements. Where 17 of our saddles' energies from the gas were set against experiments, mostly for small molecules on silicon and metals, r²SCAN+rVV10 was off by 0.38 eV on average (70% of their mean size), and too low in 16. On the same structures the error was 0.30 eV (55%) in rev-vdW-DF2, 0.28 eV (51%) in RPBE.", "In 97 random steps of this kind, searched with one potential, a second search with twice the tries found a path more than 0.1 eV lower, or one with no barrier, in 16, where barriers averaged 0.9 eV. Three slower ones hadn't ended, and neither search can find a mechanism that wasn't among its routes.", "On our structures, mostly of non-metals, VASP's single points repeated 133 of r²SCAN+rVV10's barriers to 0.008 eV on average (1% of their mean size), and 159 reaction energies to 0.012 eV (1%). A finer k-mesh moved such values by under 0.01 eV on average (under 1%), and by 0.17 eV at most.", "Energies are electronic ones, extrapolated to no smearing, with no zero-point, thermal or entropy terms and no spin–orbit coupling. They hold for this slab and coverage, and the slab's size wasn't varied for this case."], "doubts": ["Ozone is partly a diradical, which one determinant describes poorly, so its barriers are less sure than the others'.", "Some of these results are doubtful; see the notes after them."], "reacting_bonds": {"where_the_product's_search_began": "with an end oxygen going to each atom", "bonds_to_form": ["B112–O115", "H113–O117"], "bonds_to_break": ["B112–H113"]}, "outcome": "No path for this step was found, so the barrier is unknown. One search ended thus: “The search hadn't ended after 540 DFT calculations.” The product is the lowest that a separate search with the potential found, relaxed by DFT.", "values": [{"quantity": "barrier", "definition": "No path was found.", "eV": null}, {"quantity": "adsorption energy", "definition": "The energy of the adsorbed complex less that of the reactants apart. It's negative where the gas binds, before it reacts. Only places near the reacting sites were searched.", "eV": {"r²SCAN+rVV10": -0.34, "HSE06-D3(BJ)": -0.23, "rev-vdW-DF2": -0.29, "RPBE": 0.06, "ωB97M-V": -0.26}, "agreement": "The slab's 4 methods with dispersion agree on the sign, and span 0.11 eV, or 32% of r²SCAN+rVV10's value. RPBE, without dispersion, has the opposite sign to r²SCAN+rVV10.", "zero_point_term_to_add_eV": {"r²SCAN+rVV10": 0.03}}, {"quantity": "reaction energy", "definition": "The energy of the surface after the step less that of the reactants apart. It's negative where the step releases energy.", "eV": {"r²SCAN+rVV10": -4.32, "HSE06-D3(BJ)": -4.33, "rev-vdW-DF2": -3.97, "RPBE": -3.39, "ωB97M-V": -4.51}, "agreement": "The slab's 4 methods with dispersion agree on the sign, and span 0.54 eV, or 12% of r²SCAN+rVV10's value. RPBE, without dispersion, has the same sign as r²SCAN+rVV10.", "zero_point_term_to_add_eV": {"r²SCAN+rVV10": 0.2}}], "states": {"about": "All of these are r²SCAN+rVV10's, unless a key names another method. An atom's number is its place in the cell, and a bonded neighbour is any atom within about 1.3 times the sum of the covalent radii, which at a saddle can be a mere contact. Energies count from the surface before the step, with any arriving gas far away. Stiff vibrations are the harmonic ones above 1300 cm⁻¹, of the atoms around the reacting bonds alone. Atoms' moments are Hirshfeld's. A slab's gap and edges are those of the whole thin slab at its k-points, surface states and underside included, so they aren't the material's own. Where a molecule has no bound empty level, its LUMO is a state of its box. The dipole is the whole cell's, and is positive where its positive end is on top.", "in_order": [{"state": "the surface before the step", "is": "a minimum", "lengths_Å": {"B112–H113": 1.2}, "stiff_vibrations_per_cm": [1353, 2546, 2629], "bonded_neighbours_Å": {"B112": "H114 1.20, H113 1.20, O98 1.36", "H113": "B112 1.20"}, "bader_charges_e": {"B112": 2.11, "H113": -0.66}, "gap_eV": {"r²SCAN+rVV10": 6.14, "HSE06-D3(BJ)": 7.12}, "band_edges_from_the_vacuum_eV": {"r²SCAN+rVV10": {"highest_filled": -7.73, "lowest_empty": -1.6}, "HSE06-D3(BJ)": {"highest_filled": -8.5, "lowest_empty": -1.38}}, "dipole_e_Å": -0.13}, {"state": "the arriving gas", "is": "a molecule of O₃", "bonded_neighbours_Å": {"O115": "O116 1.27", "O117": "O116 1.27"}, "bader_charges_e": {"O115": -0.1, "O117": -0.1}, "moments_muB": {"molecule": 0.0, "O115": 0.34, "O117": -0.34}, "homo_lumo_gap_eV": {"r²SCAN+rVV10": 2.37, "HSE06-D3(BJ)": 4.42}}, {"state": "the adsorbed complex", "is": "a minimum off the path, the lowest that was found with the gas whole, which may lie at another site", "energy_eV": -0.34, "lengths_Å": {"O117–H109": 2.01, "O117–H113": 2.35}, "stiff_vibrations_per_cm": [1342, 2517, 2601], "bonded_neighbours_Å": {"H109": "O105 0.97", "H113": "B112 1.20", "O117": "O116 1.27"}, "bader_charges_e": {"H109": 0.64, "H113": -0.63, "O117": -0.15, "sum over the atoms from the gas": -0.04}, "moments_muB": {"cell": 0.0, "O115": 0.28, "O117": -0.26}, "gap_eV": {"r²SCAN+rVV10": 1.46, "HSE06-D3(BJ)": 2.99}, "dipole_e_Å": -0.01}, {"state": "the surface after the step", "is": "a minimum", "energy_eV": -4.32, "lengths_Å": {"B112–O115": 1.38, "H113–O117": 0.98, "B112–H113": 3.01}, "stiff_vibrations_per_cm": [1382, 1530, 2669, 3463], "bonded_neighbours_Å": {"B112": "H114 1.19, O98 1.35, O115 1.38", "H113": "O117 0.98", "O115": "B112 1.38, O116 1.49", "O117": "H113 0.98, O116 1.39"}, "bader_charges_e": {"B112": 2.25, "H113": 0.61, "O115": -0.89, "O117": -0.53, "sum over the atoms from the gas": -1.43}, "gap_eV": {"r²SCAN+rVV10": 4.96, "HSE06-D3(BJ)": 6.8}, "band_edges_from_the_vacuum_eV": {"r²SCAN+rVV10": {"highest_filled": -7.35, "lowest_empty": -2.38}, "HSE06-D3(BJ)": {"highest_filled": -8.46, "lowest_empty": -1.67}}, "dipole_e_Å": -0.31}]}, "structures": {"about": "Positions in Å of the reacting groups and the atoms that hold them, with the vacuum along +z. The slab is periodic in its plane, so two bonded atoms may be printed a cell apart. The minima and saddles are r²SCAN+rVV10's.", "the surface before the step": "O98 1.37 11.35 13.79; B112 2.06 11.08 14.93; H113 2.11 11.95 15.76; H114 2.53 9.99 15.12", "the surface after the step": "O98 1.21 11.31 13.79; B112 1.99 11.34 14.89; H113 4.61 12.58 15.70; H114 2.55 10.39 15.34; O115 2.06 12.58 15.48; O116 3.00 12.54 16.63; O117 4.13 13.25 16.25"}, "notes_on_the_results": {"doubts": ["One of the potential's lowest adsorbed complexes reacted as DFT relaxed it, by this step or another, so there may be a way with no barrier, or a deeper well before the saddle."]}, "run_times": ["search for the lowest product with the learned potential PET-MAD and D3(BJ), 2 runs (116 to 117 atoms): 650 to 996 s each on 16 vCPUs (AMD EPYC).", "first guesses at the step's saddles with the learned potential PET-MAD and D3(BJ), 3 runs (116 to 117 atoms): 423 to 470 s each on 16 vCPUs (AMD EPYC).", "relaxations with a learned potential, and not DFT, 4 runs (114 to 117 atoms): 18 to 57 s each on one shared H100.", "checks of the proposed structures with the learned potential PET-MAD and D3(BJ), 4 runs (116 to 117 atoms): 22 to 247 s each on 8 vCPUs (AMD EPYC).", "r²SCAN+rVV10 relaxation in our DFT code, with the learned potential PET-MAD choosing the steps, 18 runs (112 to 117 atoms): 25 to 2,252 s each on 16 vCPUs (AMD EPYC, Intel Xeon).", "r²SCAN+rVV10 single point in our DFT code, with a search for lower electronic states, 18 runs (112 to 117 atoms): 40 to 909 s each on 16 vCPUs (AMD EPYC, AMD EPYC 9755, Intel Xeon, Intel Xeon 6975P-C, Intel Xeon Platinum 8259CL).", "r²SCAN+rVV10 relaxation of a molecule in our DFT code, with the learned potential PET-MAD choosing the steps, 3 runs (3 to 4 atoms): 18 to 55 s each on 8 vCPUs (AMD EPYC).", "r²SCAN+rVV10 single point of a molecule in our DFT code, with a search for lower electronic states, 3 runs (3 to 4 atoms): 20 to 55 s each on 8 vCPUs (AMD EPYC).", "search for the step's paths with the learned potential PET-MAD and D3(BJ), 2 runs (117 atoms): 7,711 to 9,788 s each on 16 vCPUs (AMD EPYC).", "searches for saddles and their ends with a learned potential, and not DFT, 6 runs (117 atoms): 11 to 378 s each on one shared H100.", "turning groups about their bonds, with no energies, 2 runs: 2 to 3 s each on 4 vCPUs (AMD EPYC).", "r²SCAN+rVV10 search for saddles and their ends in our DFT code, with the learned potential PET-MAD choosing the steps, 2 runs (117 atoms): 14,498 to 17,502 s each on 16 vCPUs (AMD EPYC, Intel Xeon).", "rev-vdW-DF2 single point of a molecule in our DFT code, with a search for lower electronic states (3 atoms): 19 s on 8 vCPUs (AMD EPYC).", "RPBE single point of a molecule in our DFT code, with a search for lower electronic states (3 atoms): 10 s on 8 vCPUs (AMD EPYC).", "HSE06-D3(BJ) single point of a molecule in our DFT code, with a search for lower electronic states (3 atoms): 12 s on 8 vCPUs (AMD EPYC).", "ωB97M-V single point of a molecule in our DFT code, with a search for lower electronic states (3 atoms): 31 s on 8 vCPUs (AMD EPYC).", "rev-vdW-DF2 single point in our DFT code, with a search for lower electronic states, 6 runs (114 to 117 atoms): 39 to 136 s each on 16 vCPUs (AMD EPYC, Intel Xeon, Intel Xeon 6975P-C, Intel Xeon Platinum 8259CL).", "RPBE single point in our DFT code, with a search for lower electronic states, 6 runs (114 to 117 atoms): 20 to 88 s each on 16 vCPUs (AMD EPYC, Intel Xeon).", "HSE06-D3(BJ) single point in our DFT code, with a search for lower electronic states, 6 runs (114 to 117 atoms): 15 to 20 s each on one H100.", "ωB97M-V single point in our DFT code, with a search for lower electronic states, 6 runs (114 to 117 atoms): 24 to 41 s each on one H100.", "r²SCAN+rVV10 force constants by finite differences in our DFT code, 6 runs (114 to 117 atoms): 267 to 2,405 s each on 16 vCPUs (AMD EPYC, Intel Xeon, Intel Xeon 6975P-C).", "r²SCAN+rVV10 force constants by finite differences in our DFT code (3 atoms): 103 s on 8 vCPUs (AMD EPYC)."]}